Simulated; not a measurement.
{"formula": "TbCu4In", "space_group": "F-43m", "property": "relaxed structure and formation energy", "method": {"name": "r²SCAN", "program": "our DFT code", "known_error": "On compounds of trivalent lanthanides with 4f in the core in our tests, it missed measured volumes by 1.5% and five formation enthalpies by 0.1 eV per atom on average. Its competing phases and elements may have used one too. Put on one zero, their energies agreed within 0.13 meV per atom in nine of ten, but about one magnetic run in fifty ended in another state."}, "notes": ["A learned potential took the relaxation's first steps, and DFT finished it. No distortion of lower symmetry was looked for, except any that an order of spins or orbitals brings, so the crystal may be unstable against one.", "The hull is built from a list of measured and predicted phases of these elements, in the same method. Most of those were relaxed by a learned potential and then loosely by DFT, which in a few left the potential's cell as it was.", "The states at the Fermi level are averaged over about 0.1 eV.", "The formation energy is relative to hcp Tb (taken without spin, though weak 5d moments would lower it by about 20 meV per atom), fcc Cu and tetragonal In.", "Our list of phases has no other structure of this formula, so none was compared.", "Tb is calculated as trivalent, with its 4f electrons held in the core, so their moment and levels are left out. Its PAW file is pslibrary's, regenerated with an added f projector that was set by agreement with VASP.", "Holding 4f in the core leaves false steps in formation energy from one lanthanide to the next. The energy above the hull mostly cancels these steps. A frozen 4f shell overstates the lanthanides' contraction. In our r²SCAN tests against measured cells, insulators' volumes were typically 2% too large with Pr or Nd and 1 to 2% too small with Dy to Tm, against 0.5% too large with Y, La or Lu."], "values": {"formation_energy_eV_per_atom": -0.317, "energy_above_hull_meV_per_atom": 0, "band_gap_eV": 0.0, "states_at_fermi_level_per_eV_per_atom": 0.04, "unenhanced_sommerfeld_coefficient_mJ_per_K2_per_mol_of_atoms": 0.08, "density_g_per_cm3": 9.48, "volume_Å3_per_atom": 15.41, "magnetic_order_without_4f_moments": "none", "dimensions_of_bonding": 3, "is_polar": false, "nearest_neighbours_Å": {"Cu–Cu": 2.53, "Cu–In": 2.98, "Tb–Cu": 2.98}, "neighbours": {"Tb": "12 Cu at 2.98 Å and 4 In at 3.11 Å", "Cu": "6 Cu (3 at 2.53 and 3 at 2.55 Å), 3 In at 2.98 Å and 3 Tb at 2.98 Å [icosahedron]", "In": "12 Cu at 2.98 Å and 4 Tb at 3.11 Å"}, "lowest_mixture_of_other_formulas": [{"formula": "TbCu5In", "space_group": "Pnma", "share_of_atoms": 0.875, "formation_energy_eV_per_atom": -0.256, "structure_is_by_analogy": true}, {"formula": "TbCuIn", "space_group": "P-62m", "share_of_atoms": 0.125, "formation_energy_eV_per_atom": -0.508, "structure_is_from": "the Materials Project"}], "energy_above_that_mixture_meV_per_atom": -30}, "structure": {"cell": {"a": 7.178}, "sites": [["Tb", "4a", 0, 0, 0], ["Cu", "16e", 0.6245, 0.6245, 0.6245], ["In", "4c", 0.25, 0.25, 0.25]], "relaxed_in": "r²SCAN", "before_relaxation": {"source": "a calculated one from the Materials Project", "space_group": "F-43m", "cell": {"a": 7.178}, "sites": [["Tb", "4a", 0, 0, 0], ["Cu", "16e", 0.6247, 0.6247, 0.6247], ["In", "4c", 0.25, 0.25, 0.25]]}}, "notes_on_the_results": {"notes": ["The relaxed crystal is itself among the listed phases, one from the Materials Project, and the Materials Project or the COD lists a sample in its space group.", "No lower state came from starting with parallel spins.", "It has no gap, as the valence and conduction bands overlap, by at least 0.22 eV."]}, "run_times": {"relaxation_and_ground_state": ["The learned potential PET-OMat, first guess at the structure, which DFT may not use (6 atoms): 8 s on 4 vCPUs (AMD EPYC).", "Our DFT code, r²SCAN single point, 5 runs (6 atoms): from 6 s (7×7×7 k-mesh, spin-polarised, light settings) to 14 s (1,024 k-points) on 4 vCPUs (AMD EPYC), summing to 45 s.", "Our DFT code, r²SCAN relaxation, 2 runs (6 atoms, 4 steps): 9 s (6×6×6 k-mesh) and 13 s (432 k-points) on 4 vCPUs (AMD EPYC).", "Our DFT code, r²SCAN single point with band energies, 3 runs (6 atoms, 8×8×8 k-mesh): from 7 s (bands at 6 k-points) to 23 s (bands at 256 k-points) on 4 vCPUs (AMD EPYC), summing to 42 s.", "Together these used 7.8 vCPU-minutes."]}}